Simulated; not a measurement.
{"formula": "Tl3Pu2SnTe6", "space_group": "C2/m", "property": "Bader charges", "method": {"name": "r²SCAN+rVV10, with Bader's analysis of the density", "program": "our DFT code", "known_error": "In our tests on over 100 crystals, our DFT code's and VASP's mean charges of an element differed by 0.01 e in the median, and by about 0.3 e at most, in perchlorates, where our DFT code's match a calculation with all the electrons."}, "notes": ["A Bader charge is not an oxidation state: in a salt it's usually smaller, and in an alloy it also counts how the atoms share the space.", "Our own script averages the atoms' charges, and gives any maximum of the density on a bond between two like atoms of a non-metal or metalloid to those atoms.", "Electrons between the atoms, as in an electride, count as an atom's unless the density has a maximum there.", "The values leave out spin–orbit coupling.", "The remaining notes are on the crystal's structure and ground state.", "A partly filled 5f shell has several states in r²SCAN, and a calculation can end in one that is up to 0.1 eV per atom above the lowest, with another gap and another ranking of the magnetic orders. In our tests, r²SCAN's volumes for metals with moments on plutonium ran from 6% too small to 10% too large.", "The ground state's moments on plutonium are the spins alone, without the orbital moments that spin–orbit coupling brings. The real moments on plutonium, and their order, may be quite different, and in many such metals they vanish.", "DFT can miss strong correlation in the 5f bands of plutonium, so the real states at the Fermi level may be quite different.", "r²SCAN+rVV10 can give a metal moments that are too large, or that the real one lacks, and can choose the wrong order."], "caution": "The crystal's structure or ground state is in some doubt; see the notes after the results.", "values": {"mean_charges_e": {"Tl": 0.47, "Pu": 1.58, "Sn": 0.75, "Te": -0.89}, "mean_basin_volumes_Å3": {"Tl": 32.1, "Pu": 23.0, "Sn": 25.7, "Te": 41.7}}, "structure": {"cell": {"a": 7.848, "b": 13.504, "c": 8.31, "beta": 108.2}, "sites": [["Tl", "2a", 0, 0, 0], ["Tl", "4g", 0, 0.3351, 0], ["Pu", "4h", 0, 0.1671, 0.5], ["Sn", "2d", 0, 0.5, 0.5], ["Te", "4i", 0.2313, 0, 0.7162], ["Te", "8j", 0.2438, 0.3298, 0.7197]], "relaxed_in": "r²SCAN+rVV10", "starting_structure": "a calculated one from the Alexandria database"}, "ground_state": {"method": "r²SCAN+rVV10", "program": "our DFT code", "energy_above_hull_meV_per_atom": 18, "magnetic_order": "antiferromagnetic"}, "notes_on_the_results": {"notes": ["The remaining notes are on the crystal's structure and ground state.", "In its magnetic order, a distortion strains the crystal by up to 0.5%, which is averaged out in the structure that is given."]}, "run_times": {"this_property": ["Our DFT code, r²SCAN+rVV10 single point with Bader charges (24 atoms, 140 k-points, spin-polarised): 40 min on 32 vCPUs (Intel Xeon)."]}}